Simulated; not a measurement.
{"formula": "Ni3(AsO4)2", "space_group": "Cmce", "property": "Bader charges", "method": {"name": "r²SCAN+U (U = 2.4 eV on Ni), with Bader's analysis of the density", "program": "our DFT code", "known_error": "In our tests on over 100 crystals, our DFT code's and VASP's mean charges of an element differed by 0.01 e in the median, and by about 0.3 e at most, in perchlorates, where our DFT code's match a calculation with all the electrons."}, "notes": ["A Bader charge is not an oxidation state: in a salt it's usually smaller, and in an alloy it also counts how the atoms share the space.", "Our own script averages the atoms' charges, and gives any maximum of the density on a bond between two like atoms of a non-metal or metalloid to those atoms.", "The remaining notes are on the crystal's structure and ground state.", "In our tests on oxides of divalent Mn or Ni, the gap in r²SCAN with a U was mostly too narrow, by up to 1.8 eV.", "r²SCAN+U can choose the wrong magnetic order, or give one to a crystal that really has none."], "caution": "The crystal's structure or ground state is in some doubt; see the notes after the results.", "values": {"mean_charges_e": {"Ni": 1.4, "As": 2.81, "O": -1.23}, "mean_basin_volumes_Å3": {"Ni": 8.5, "As": 7.6, "O": 12.0}}, "structure": {"cell": {"a": 5.929, "b": 11.277, "c": 8.177}, "sites": [["Ni", "4a", 0, 0, 0], ["Ni", "8e", 0.25, 0.1332, 0.25], ["As", "8f", 0, 0.1241, 0.6156], ["O", "8f", 0, 0.0021, 0.7487], ["O", "8f", 0, 0.2468, 0.7338], ["O", "16g", 0.2362, 0.1207, 0.5001]], "relaxed_in": "r²SCAN+U (U = 2.4 eV on Ni)", "starting_structure": "a measured one from the Crystallography Open Database"}, "ground_state": {"method": "r²SCAN+U", "program": "our DFT code", "energy_above_hull_meV_per_atom": 0, "magnetic_order": "ferrimagnetic", "kind_of_order_is_decided_in_this_method": false}, "notes_on_the_results": {"notes": ["The remaining notes are on the crystal's structure and ground state.", "The magnetic order is undecided, since the lowest states are too close to rank with confidence."]}, "run_times": {"this_property": ["Our DFT code, r²SCAN+U single point with Bader charges (26 atoms, 160 k-points, spin-polarised): 69 s on 16 vCPUs (AMD EPYC)."]}}